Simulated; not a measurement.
{"formula": "CaAgBi", "space_group": "Pnma", "property": "plasma frequency and Fermi velocity", "method": {"name": "r²SCAN+rVV10", "program": "The DFT code and BoltzTraP2 26.3.1", "known_error": "In our tests on 28 metals, its plasma frequencies missed the measured ones by 13% in the median and were mostly too high, most of all in the magnets Fe and FeSn, at 1.7 and 2.6 times the measured."}, "notes": ["The remaining notes are on the crystal's structure and ground state.", "The ground state's two gaps alone don't show whether spin–orbit coupling has inverted the bands."], "caution": "Some of these results are doubtful; see the notes after them.", "structure": {"cell": {"a": 7.822, "b": 4.629, "c": 8.654}, "sites": [["Ca", "4c", 0.0281, 0.25, 0.1947], ["Ag", "4c", 0.1259, 0.25, 0.5593], ["Bi", "4c", 0.2489, 0.25, 0.8817]], "relaxed_in": "r²SCAN+rVV10", "starting_structure": "a calculated one from the Open Quantum Materials Database"}, "values": {"plasma_frequency_eV": null, "rms_fermi_velocity_1e5_m_per_s": null, "resistivity_times_mean_free_path_1e-16_ohm_m2": null}, "ground_state": {"method": "r²SCAN+rVV10", "program": "dft", "energy_above_hull_meV_per_atom": 10, "magnetic_order": "none"}, "notes_on_the_results": {"notes": ["BoltzTraP2 interpolated the bands from 14756 irreducible k-points. The sums over the Fermi surface are at 300 K, without spin–orbit coupling. The plasma frequency is Drude's, unscreened. All electrons are taken to have one mean free path λ, which isn't calculated. Correlations that make electrons heavier are left out. The figures below failed a check, so they are only a guide, and aren't given as values.", "The plasma frequency is 0.39 eV along b, 0.24 along a and 0.22 along c, with a root mean square of 0.30. The root-mean-square velocity is 4.95 × 10⁵ m/s. On their own k-mesh, these sums have 0.004 states per eV and atom at the Fermi level.", "The resistivity times λ is 1700 × 10⁻¹⁶ Ω m² along b, 4500 along a and 4800 along c, with a harmonic mean of 2900. A product of over 999 isn't given as a value, since it is only rough, and the k-mesh's noise can make it far too low.", "With under 0.02 states per eV and atom at the Fermi level the sums are unsure, since the k-meshes may miss or misjudge such small pockets of carriers.", "These figures aren't quite converged: between the two densest k-meshes that were used, the lowest, the middle and the highest plasma frequency differ by 0.00, 0.02 and 0.02 eV, and their root mean square by 5%.", "The remaining notes are on the crystal's structure and ground state.", "The crystal lies 10 meV per atom above another structure of this formula, one from the Materials Project in space group P6_3mc.", "The ground state's bands, in r²SCAN+rVV10, touch or overlap only slightly, and that functional can close a real gap."]}, "run_times": {"this_property": ["r²SCAN+rVV10 single point with band energies, 29 runs (12 atoms, 72 k-points): from 9 s (bands at 52 k-points) to 2.6 min (bands at 988 k-points) on 16 vCPUs (Intel Xeon), summing to 31 min.", "BoltzTraP2, band interpolation and Boltzmann transport, 5 runs (12 atoms, 4 bands): from 2 s (52 irreducible k-points) to 17 s (1,976 irreducible k-points) on 4 vCPUs (AMD EPYC), summing to 27 s.", "BoltzTraP2, band interpolation and Boltzmann transport, 2 runs (12 atoms, 4 bands): 93 s (5,412 irreducible k-points) and 14 min (14,756 irreducible k-points) on 32 vCPUs (AMD EPYC).", "Together these used 17 vCPU-hours."]}}